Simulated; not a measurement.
{"material": "amorphous Mg₀.₆P₀.₄O₁.₆ on GaN", "family": "amorphous insulators on GaN and silicon carbide", "design": {"channel": "GaN", "host": "Mg", "guest": "P", "share": 0.4, "nitrogen": 0}, "what": "one periodic stack of amorphous Mg₀.₆P₀.₄O₁.₆ and GaN(0001), with two interfaces", "formula": "Ga120Mg30H18N120O89P20", "method": "Quenched from the melt with the learned potential PET-MAD, and partly relaxed in r²SCAN with the channel's inner planes held. The barriers use this stack's line-up, HSE06 edges for the channel, and dielectric-dependent PBE0 edges for the vibrating glass. The channel is two mirrored halves, whose backs are capped with hydrogen and face each other across a gap.", "check_against_measurements": {"summary": "Barriers for holes were compared with 18 photoemission values from three groups, mostly of simple oxides on GaN. A change of insulator within one group's values was 0.63 eV off, against 1.03 eV for predicting no change, but among the metal oxides alone it was hardly better than predicting no change. Barriers for electrons failed the same check (1.6 eV off, no better than no change), and oxynitrides, the interface's own dipole and the other properties are unchecked.", "properties": {"barrier for holes": {"bar": "missed, with an error in a change of 0.63 eV, where 0.5 was allowed and predicting no change gives 1.03", "least_change_taken_as_resolved": "0.65 eV"}}, "failed": {"barrier for electrons": "an error in a change of 1.63 eV, against a bar of 0.50 and 1.60 for predicting no change"}}, "known_limit": "Against 12 measured cases on GaN and SiC, ten of this method's conduction edges were within about 0.8 eV, as often high as low. MgO's was about 3 eV too low, and that of an oxide of Al and Ti 1.5 eV too high. So a change in the barrier for electrons between insulators was no better than predicting none.", "caveats": ["By our own rule, a cell is partly crystallised if its cations' strongest Bragg peak is over half a perfect crystal's. Glassy ones have 0.15 to 0.4 of it, and some lie between.", "The hybrid's gaps of these glasses can miss those of real films by about 2 eV either way. Silica's is 9.9 eV against a measured 8.9 (Afanas'ev and Stesmans, 2000), and MgO's barriers on GaN are 2.3 eV for holes and 0.1 for electrons, against a measured 1.2 and 2.8 (Supardan and colleagues, 2019)."], "why_null": "On GaN, this method put the conduction edge about 3 eV too low for MgO, and 1.5 eV too high for an oxide of Al and Ti, so it gives no barrier for electrons for insulators like those.", "against_photoemission": "This very pair wasn't compared. In the check's MgO on GaN, the insulator's conduction edge over the channel's valence edge is 2.91 eV below one group's measured value, and the barrier for holes is 1.12 eV above one group's measured value. This design may miss by another amount.", "quench_ps": 13.8, "partly_crystallised": false, "strongest_bragg_peak_of_the_cations": 0.193, "barriers_ev": {"electrons": null, "holes": 2.156}, "r2scan_gap_at_one_k_point_ev": 1.838, "largest_force_left_ev_angstrom": 0.12, "structure_from_learned_potential": {"lattice_angstrom": [[9.567, 5.524, 0.0], [-9.567, 5.524, 0.0], [0.0, 0.0, 47.835]], "sites_fractional": [["Ga", 0.0042, 0.5049, 0.5879], ["Ga", 0.1651, 0.8352, 0.5888], ["Ga", 0.9996, 0.0036, 0.5883], ["Ga", 0.1711, 0.3382, 0.5847], ["Ga", 0.3357, 0.6741, 0.5888], ["Ga", 0.3347, 0.1715, 0.5848], ["Ga", 0.5006, 0.5022, 0.5838], ["Ga", 0.6684, 0.8361, 0.5856], ["Ga", 0.5004, 0.0017, 0.586], ["Ga", 0.6696, 0.335, 0.5882], ["Ga", 0.8327, 0.668, 0.5863], ["Ga", 0.8355, 0.168, 0.5875], ["N", 0.1692, 0.6726, 0.5737], ["N", 0.3315, 0.0026, 0.5741], ["N", 0.1671, 0.1691, 0.573], ["N", 0.3349, 0.5063, 0.5732], ["N", 0.5002, 0.8361, 0.5726], ["N", 0.5034, 0.3354, 0.5729], ["N", 0.6669, 0.6665, 0.5723], ["N", 0.8361, 0.0031, 0.5729], ["N", 0.6687, 0.1688, 0.5735], ["N", 0.8348, 0.5015, 0.5735], ["N", 0.0005, 0.8369, 0.5741], ["N", 0.0034, 0.3368, 0.5739], ["Ga", 0.1671, 0.6676, 0.5331], ["Ga", 0.3327, 0.9993, 0.5326], ["Ga", 0.1659, 0.1661, 0.5321], ["Ga", 0.3333, 0.5018, 0.5321], ["Ga", 0.4996, 0.8332, 0.5324], ["Ga", 0.5014, 0.3334, 0.532], ["Ga", 0.6674, 0.6671, 0.5318], ["Ga", 0.834, 0.0007, 0.5325], ["Ga", 0.6672, 0.1671, 0.5327], ["Ga", 0.8336, 0.5, 0.5329], ["Ga", 0.0005, 0.834, 0.533], ["Ga", 0.9998, 0.3339, 0.5326], ["N", 0.0, 0.5, 0.5189], ["N", 0.1667, 0.8333, 0.5189], ["N", 0.0, 0.0, 0.5189], ["N", 0.1667, 0.3333, 0.5189], ["N", 0.3333, 0.6667, 0.5189], ["N", 0.3333, 0.1667, 0.5189], ["N", 0.5, 0.5, 0.5189], ["N", 0.6667, 0.8333, 0.5189], ["N", 0.5, 0.0, 0.5189], ["N", 0.6667, 0.3333, 0.5189], ["N", 0.8333, 0.6667, 0.5189], ["N", 0.8333, 0.1667, 0.5189], ["Ga", 0.0, 0.5, 0.478], ["Ga", 0.1667, 0.8333, 0.478], ["Ga", 0.0, 0.0, 0.478], ["Ga", 0.1667, 0.3333, 0.478], ["Ga", 0.3333, 0.6667, 0.478], ["Ga", 0.3333, 0.1667, 0.478], ["Ga", 0.5, 0.5, 0.478], ["Ga", 0.6667, 0.8333, 0.478], ["Ga", 0.5, 0.0, 0.478], ["Ga", 0.6667, 0.3333, 0.478], ["Ga", 0.8333, 0.6667, 0.478], ["Ga", 0.8333, 0.1667, 0.478], ["N", 0.1667, 0.6667, 0.4646], ["N", 0.3333, 1.0, 0.4646], ["N", 0.1667, 0.1667, 0.4646], ["N", 0.3333, 0.5, 0.4646], ["N", 0.5, 0.8333, 0.4646], ["N", 0.5, 0.3333, 0.4646], ["N", 0.6667, 0.6667, 0.4646], ["N", 0.8333, 1.0, 0.4646], ["N", 0.6667, 0.1667, 0.4646], ["N", 0.8333, 0.5, 0.4646], ["N", 0.0, 0.8333, 0.4646], ["N", 1.0, 0.3333, 0.4646], ["Ga", 0.1667, 0.6667, 0.4237], ["Ga", 0.3333, 1.0, 0.4237], ["Ga", 0.1667, 0.1667, 0.4237], ["Ga", 0.3333, 0.5, 0.4237], ["Ga", 0.5, 0.8333, 0.4237], ["Ga", 0.5, 0.3333, 0.4237], ["Ga", 0.6667, 0.6667, 0.4237], ["Ga", 0.8333, 1.0, 0.4237], ["Ga", 0.6667, 0.1667, 0.4237], ["Ga", 0.8333, 0.5, 0.4237], ["Ga", 0.0, 0.8333, 0.4237], ["Ga", 1.0, 0.3333, 0.4237], ["N", 0.0, 0.5, 0.4103], ["N", 0.1667, 0.8333, 0.4103], ["N", 0.0, 0.0, 0.4103], ["N", 0.1667, 0.3333, 0.4103], ["N", 0.3333, 0.6667, 0.4103], ["N", 0.3333, 0.1667, 0.4103], ["N", 0.5, 0.5, 0.4103], ["N", 0.6667, 0.8333, 0.4103], ["N", 0.5, 0.0, 0.4103], ["N", 0.6667, 0.3333, 0.4103], ["N", 0.8333, 0.6667, 0.4103], ["N", 0.8333, 0.1667, 0.4103], ["Ga", 0.0, 0.5, 0.3694], ["Ga", 0.1667, 0.8333, 0.3694], ["Ga", 0.0, 0.0, 0.3694], ["Ga", 0.1667, 0.3333, 0.3694], ["Ga", 0.3333, 0.6667, 0.3694], ["Ga", 0.3333, 0.1667, 0.3694], ["Ga", 0.5, 0.5, 0.3694], ["Ga", 0.6667, 0.8333, 0.3694], ["Ga", 0.5, 0.0, 0.3694], ["Ga", 0.6667, 0.3333, 0.3694], ["Ga", 0.8333, 0.6667, 0.3694], ["Ga", 0.8333, 0.1667, 0.3694], ["N", 0.1667, 0.6667, 0.356], ["N", 0.3333, 1.0, 0.356], ["N", 0.1667, 0.1667, 0.356], ["N", 0.3333, 0.5, 0.356], ["N", 0.5, 0.8333, 0.356], ["N", 0.5, 0.3333, 0.356], ["N", 0.6667, 0.6667, 0.356], ["N", 0.8333, 1.0, 0.356], ["N", 0.6667, 0.1667, 0.356], ["N", 0.8333, 0.5, 0.356], ["N", 0.0, 0.8333, 0.356], ["N", 1.0, 0.3333, 0.356], ["H", 0.3333, 1.0, 0.3347], ["H", 0.1667, 0.1667, 0.3347], ["H", 0.3333, 0.5, 0.3347], ["H", 0.5, 0.8333, 0.3347], ["H", 0.6667, 0.6667, 0.3347], ["H", 0.6667, 0.1667, 0.3347], ["H", 0.8333, 0.5, 0.3347], ["H", 0.0, 0.8333, 0.3347], ["H", 1.0, 0.3333, 0.3347], ["Ga", 0.9993, 0.4982, 0.9977], ["Ga", 0.1654, 0.8322, 0.9975], ["Ga", 0.0032, 0.0033, 0.0007], ["Ga", 0.1674, 0.3319, 0.0037], ["Ga", 0.3418, 0.663, 0.0007], ["Ga", 0.3396, 0.1624, 0.0019], ["Ga", 0.4974, 0.4908, 0.9999], ["Ga", 0.6683, 0.8243, 0.9998], ["Ga", 0.5069, 0.9975, 0.0], ["Ga", 0.6705, 0.3335, 0.0019], ["Ga", 0.8291, 0.6608, 0.0005], ["Ga", 0.8385, 0.1673, 0.0014], ["N", 0.1708, 0.6657, 0.0109], ["N", 0.3352, 0.993, 0.0131], ["N", 0.1716, 0.164, 0.0139], ["N", 0.3348, 0.4943, 0.0146], ["N", 0.5064, 0.8311, 0.0139], ["N", 0.5027, 0.3294, 0.0152], ["N", 0.6618, 0.6587, 0.0137], ["N", 0.8337, 0.9969, 0.013], ["N", 0.6718, 0.1665, 0.0133], ["N", 0.8357, 0.5001, 0.0139], ["N", 0.9981, 0.8321, 0.0119], ["N", 0.0001, 0.3345, 0.0144], ["Ga", 0.1671, 0.6665, 0.0531], ["Ga", 0.3334, 0.9983, 0.054], ["Ga", 0.1676, 0.1661, 0.0549], ["Ga", 0.3343, 0.4998, 0.055], ["Ga", 0.501, 0.8331, 0.0544], ["Ga", 0.5005, 0.3333, 0.0551], ["Ga", 0.6656, 0.6655, 0.0544], ["Ga", 0.8329, 0.9993, 0.0544], ["Ga", 0.667, 0.1665, 0.0544], ["Ga", 0.834, 0.5001, 0.0544], ["Ga", 0.0001, 0.833, 0.0538], ["Ga", 0.9995, 0.3343, 0.0548], ["N", 0.0, 0.5, 0.0677], ["N", 0.1667, 0.8333, 0.0677], ["N", 0.0, 0.0, 0.0677], ["N", 0.1667, 0.3333, 0.0677], ["N", 0.3333, 0.6667, 0.0677], ["N", 0.3333, 0.1667, 0.0677], ["N", 0.5, 0.5, 0.0677], ["N", 0.6667, 0.8333, 0.0677], ["N", 0.5, 0.0, 0.0677], ["N", 0.6667, 0.3333, 0.0677], ["N", 0.8333, 0.6667, 0.0677], ["N", 0.8333, 0.1667, 0.0677], ["Ga", 0.0, 0.5, 0.1086], ["Ga", 0.1667, 0.8333, 0.1086], ["Ga", 0.0, 0.0, 0.1086], ["Ga", 0.1667, 0.3333, 0.1086], ["Ga", 0.3333, 0.6667, 0.1086], ["Ga", 0.3333, 0.1667, 0.1086], ["Ga", 0.5, 0.5, 0.1086], ["Ga", 0.6667, 0.8333, 0.1086], ["Ga", 0.5, 0.0, 0.1086], ["Ga", 0.6667, 0.3333, 0.1086], ["Ga", 0.8333, 0.6667, 0.1086], ["Ga", 0.8333, 0.1667, 0.1086], ["N", 0.1667, 0.6667, 0.122], ["N", 0.3333, 1.0, 0.122], ["N", 0.1667, 0.1667, 0.122], ["N", 0.3333, 0.5, 0.122], ["N", 0.5, 0.8333, 0.122], ["N", 0.5, 0.3333, 0.122], ["N", 0.6667, 0.6667, 0.122], ["N", 0.8333, 1.0, 0.122], ["N", 0.6667, 0.1667, 0.122], ["N", 0.8333, 0.5, 0.122], ["N", 0.0, 0.8333, 0.122], ["N", 1.0, 0.3333, 0.122], ["Ga", 0.1667, 0.6667, 0.1629], ["Ga", 0.3333, 1.0, 0.1629], ["Ga", 0.1667, 0.1667, 0.1629], ["Ga", 0.3333, 0.5, 0.1629], ["Ga", 0.5, 0.8333, 0.1629], ["Ga", 0.5, 0.3333, 0.1629], ["Ga", 0.6667, 0.6667, 0.1629], ["Ga", 0.8333, 1.0, 0.1629], ["Ga", 0.6667, 0.1667, 0.1629], ["Ga", 0.8333, 0.5, 0.1629], ["Ga", 0.0, 0.8333, 0.1629], ["Ga", 1.0, 0.3333, 0.1629], ["N", 0.0, 0.5, 0.1763], ["N", 0.1667, 0.8333, 0.1763], ["N", 0.0, 0.0, 0.1763], ["N", 0.1667, 0.3333, 0.1763], ["N", 0.3333, 0.6667, 0.1763], ["N", 0.3333, 0.1667, 0.1763], ["N", 0.5, 0.5, 0.1763], ["N", 0.6667, 0.8333, 0.1763], ["N", 0.5, 0.0, 0.1763], ["N", 0.6667, 0.3333, 0.1763], ["N", 0.8333, 0.6667, 0.1763], ["N", 0.8333, 0.1667, 0.1763], ["Ga", 0.0, 0.5, 0.2172], ["Ga", 0.1667, 0.8333, 0.2172], ["Ga", 0.0, 0.0, 0.2172], ["Ga", 0.1667, 0.3333, 0.2172], ["Ga", 0.3333, 0.6667, 0.2172], ["Ga", 0.3333, 0.1667, 0.2172], ["Ga", 0.5, 0.5, 0.2172], ["Ga", 0.6667, 0.8333, 0.2172], ["Ga", 0.5, 0.0, 0.2172], ["Ga", 0.6667, 0.3333, 0.2172], ["Ga", 0.8333, 0.6667, 0.2172], ["Ga", 0.8333, 0.1667, 0.2172], ["N", 0.1667, 0.6667, 0.2306], ["N", 0.3333, 1.0, 0.2306], ["N", 0.1667, 0.1667, 0.2306], ["N", 0.3333, 0.5, 0.2306], ["N", 0.5, 0.8333, 0.2306], ["N", 0.5, 0.3333, 0.2306], ["N", 0.6667, 0.6667, 0.2306], ["N", 0.8333, 1.0, 0.2306], ["N", 0.6667, 0.1667, 0.2306], ["N", 0.8333, 0.5, 0.2306], ["N", 0.0, 0.8333, 0.2306], ["N", 1.0, 0.3333, 0.2306], ["H", 0.3333, 1.0, 0.2519], ["H", 0.1667, 0.1667, 0.2519], ["H", 0.3333, 0.5, 0.2519], ["H", 0.5, 0.8333, 0.2519], ["H", 0.6667, 0.6667, 0.2519], ["H", 0.6667, 0.1667, 0.2519], ["H", 0.8333, 0.5, 0.2519], ["H", 0.0, 0.8333, 0.2519], ["H", 1.0, 0.3333, 0.2519], ["Mg", 0.466, 0.4864, 0.9017], ["O", 0.4596, 0.6328, 0.8708], ["O", 0.028, 0.0624, 0.9608], ["O", 0.4802, 0.0518, 0.7211], ["P", 0.1661, 0.3954, 0.7584], ["Mg", 0.9819, 0.8406, 0.6418], ["O", 0.2584, 0.6872, 0.9435], ["O", 0.7716, 0.6253, 0.8105], ["Mg", 0.1739, 0.9404, 0.8265], ["O", 0.8713, 0.1679, 0.9609], ["Mg", 0.0693, 0.6256, 0.9309], ["O", 0.5083, 0.3035, 0.92], ["Mg", 0.5551, 0.8322, 0.8832], ["O", 0.2656, 0.9239, 0.8588], ["O", 0.6861, 0.5489, 0.6762], ["O", 0.0353, 0.2177, 0.9197], ["O", 0.5351, 0.7114, 0.7944], ["O", 0.9633, 0.4897, 0.9609], ["O", 0.9509, 0.0642, 0.7158], ["O", 0.3617, 0.3358, 0.8747], ["Mg", 0.8386, 0.5038, 0.6399], ["P", 0.4155, 0.2827, 0.8512], ["Mg", 0.3253, 0.9696, 0.7476], ["Mg", 0.3451, 0.8975, 0.9446], ["O", 0.5777, 0.7556, 0.6713], ["O", 0.3523, 0.3523, 0.6677], ["O", 0.2113, 0.5896, 0.6894], ["O", 0.1292, 0.7514, 0.8965], ["O", 0.8423, 0.1707, 0.6257], ["O", 0.4469, 0.3321, 0.7814], ["O", 0.1598, 0.8563, 0.9594], ["O", 0.5255, 0.9819, 0.9628], ["O", 0.1355, 0.2812, 0.779], ["O", 0.7471, 0.9797, 0.9037], ["O", 0.6807, 0.333, 0.6265], ["P", 0.8364, 0.6423, 0.6891], ["O", 0.3255, 0.5184, 0.9213], ["O", 0.3852, 0.7302, 0.8336], ["Mg", 0.6681, 0.3286, 0.8364], ["O", 0.4267, 0.6459, 0.9675], ["P", 0.5758, 0.0796, 0.7902], ["O", 0.8321, 0.6372, 0.7208], ["O", 0.3426, 0.2052, 0.6254], ["O", 0.717, 0.826, 0.9605], ["O", 0.0082, 0.0144, 0.6268], ["O", 0.4375, 0.784, 0.7101], ["Mg", 0.8611, 0.8665, 0.7206], ["O", 0.3313, 0.7444, 0.7828], ["O", 0.382, 0.1669, 0.9632], ["O", 0.3687, 0.9582, 0.9064], ["O", 0.2998, 0.1788, 0.8315], ["P", 0.343, 0.3385, 0.6358], ["O", 0.4298, 0.0495, 0.7827], ["O", 0.471, 0.3457, 0.7287], ["O", 0.6784, 0.3795, 0.7583], ["O", 0.1363, 0.3212, 0.7267], ["O", 0.603, 0.0535, 0.6755], ["P", 0.753, 0.7241, 0.9415], ["O", 0.2036, 0.33, 0.6259], ["O", 0.9348, 0.8415, 0.7579], ["O", 0.6516, 0.8126, 0.6225], ["O", 0.8812, 0.2047, 0.8736], ["Mg", 0.5239, 0.3587, 0.6895], ["O", 0.138, 0.3222, 0.9656], ["O", 0.0217, 0.7345, 0.8339], ["O", 0.0097, 0.5218, 0.6255], ["P", 0.5329, 0.7192, 0.7011], ["O", 0.6476, 0.3215, 0.9623], ["P", 0.3417, 0.5789, 0.8484], ["Mg", 0.0611, 0.3581, 0.8899], ["Mg", 0.0747, 0.9443, 0.9354], ["O", 0.2204, 0.764, 0.7272], ["Mg", 0.817, 0.615, 0.7628], ["O", 0.0759, 0.4617, 0.7606], ["O", 0.8611, 0.4904, 0.8394], ["O", 0.3524, 0.4899, 0.8263], ["Mg", 0.6594, 0.9532, 0.941], ["P", 0.2292, 0.9088, 0.8893], ["O", 0.4733, 0.4739, 0.6243], ["P", 0.9889, 0.2127, 0.7104], ["P", 0.4475, 0.7775, 0.8026], ["O", 0.6343, 0.6336, 0.9221], ["O", 0.9771, 0.4706, 0.9032], ["O", 0.8843, 0.7985, 0.6811], ["O", 0.9359, 0.6036, 0.675], ["P", 0.0842, 0.9314, 0.7695], ["O", 0.7094, 0.183, 0.9118], ["O", 0.1606, 0.8477, 0.6284], ["P", 0.5396, 0.1236, 0.6932], ["Mg", 0.544, 0.5318, 0.8064], ["Mg", 0.514, 0.8443, 0.6412], ["O", 0.2895, 0.8307, 0.6756], ["O", 0.5394, 0.4065, 0.8354], ["P", 0.0211, 0.1957, 0.9505], ["Mg", 0.3382, 0.998, 0.6461], ["Mg", 0.1674, 0.6702, 0.6452], ["O", 0.4971, 0.0047, 0.6247], ["O", 0.8825, 0.2506, 0.7189], ["Mg", 0.724, 0.2452, 0.7378], ["O", 0.0504, 0.2595, 0.6804], ["Mg", 0.249, 0.2028, 0.7907], ["Mg", 0.0297, 0.5939, 0.868], ["O", 0.0871, 0.0006, 0.798], ["O", 0.6532, 0.277, 0.6998], ["P", 0.2795, 0.739, 0.7005], ["O", 0.7815, 0.636, 0.9631], ["O", 0.611, 0.5555, 0.7624], ["O", 0.4456, 0.564, 0.7067], ["O", 0.4861, 0.4263, 0.9628], ["Mg", 0.5055, 0.6473, 0.7534], ["O", 0.4303, 0.142, 0.6758], ["O", 0.9489, 0.5873, 0.7891], ["O", 0.6131, 0.0299, 0.8708], ["O", 0.4901, 0.7836, 0.9223], ["O", 0.503, 0.2181, 0.863], ["Mg", 0.1368, 0.6568, 0.7676], ["Mg", 0.0007, 0.1734, 0.6426], ["O", 0.667, 0.095, 0.7656], ["P", 0.8999, 0.6126, 0.8178], ["O", 0.5484, 0.9361, 0.8073], ["Mg", 0.654, 0.6635, 0.6433], ["Mg", 0.2512, 0.4307, 0.6922], ["O", 0.6487, 0.7814, 0.7234], ["Mg", 0.8391, 0.3531, 0.9336], ["O", 0.3188, 0.5037, 0.7568], ["O", 0.6484, 0.1898, 0.8121], ["O", 0.1685, 0.9961, 0.9002], ["P", 0.5454, 0.3919, 0.7562], ["P", 0.7484, 0.1045, 0.8883], ["P", 0.5054, 0.3065, 0.9515], ["Mg", 0.5212, 0.1463, 0.8972], ["O", 0.8863, 0.8162, 0.9261], ["O", 0.3351, 0.6912, 0.6267], ["O", 0.19, 0.0481, 0.7505], ["O", 0.1964, 0.5262, 0.8619], ["O", 0.151, 0.8398, 0.7755], ["Mg", 0.676, 0.1641, 0.64], ["O", 0.8227, 0.6677, 0.6252], ["P", 0.3744, 0.6518, 0.9374]]}, "structure_after_r2scan": {"lattice_angstrom": [[9.567, 5.524, 0.0], [-9.567, 5.524, 0.0], [0.0, 0.0, 47.835]], "sites_fractional": [["Ga", 0.0006, 0.503, 0.5875], ["Ga", 0.161, 0.8333, 0.5881], ["Ga", 0.9968, 0.0019, 0.5882], ["Ga", 0.1674, 0.3362, 0.5849], ["Ga", 0.333, 0.6724, 0.5882], ["Ga", 0.3319, 0.1703, 0.5849], ["Ga", 0.4971, 0.5001, 0.5841], ["Ga", 0.6658, 0.8342, 0.586], ["Ga", 0.4967, 0.9991, 0.5859], ["Ga", 0.6667, 0.3326, 0.5879], ["Ga", 0.8287, 0.6653, 0.5863], ["Ga", 0.8314, 0.1657, 0.5875], ["N", 0.1661, 0.6708, 0.5734], ["N", 0.3286, 0.0015, 0.574], ["N", 0.1645, 0.1678, 0.5729], ["N", 0.3317, 0.5038, 0.5732], ["N", 0.4985, 0.8347, 0.5725], ["N", 0.5006, 0.3341, 0.5729], ["N", 0.6633, 0.6645, 0.5725], ["N", 0.8331, 0.0013, 0.573], ["N", 0.6652, 0.1665, 0.5733], ["N", 0.8317, 0.4998, 0.5733], ["N", 0.9962, 0.8346, 0.5739], ["N", 0.0001, 0.3347, 0.5739], ["Ga", 0.1668, 0.6675, 0.5329], ["Ga", 0.3324, 0.9993, 0.5326], ["Ga", 0.1655, 0.166, 0.5322], ["Ga", 0.333, 0.5014, 0.5322], ["Ga", 0.4997, 0.8332, 0.5324], ["Ga", 0.5012, 0.3334, 0.5321], ["Ga", 0.667, 0.667, 0.532], ["Ga", 0.8336, 0.0004, 0.5327], ["Ga", 0.6668, 0.1668, 0.5327], ["Ga", 0.8332, 0.4999, 0.5328], ["Ga", 0.9998, 0.8337, 0.533], ["Ga", 0.9994, 0.3336, 0.5327], ["N", 0.0, 0.5, 0.5189], ["N", 0.1667, 0.8333, 0.5189], ["N", 0.0, 0.0, 0.5189], ["N", 0.1667, 0.3333, 0.5189], ["N", 0.3333, 0.6667, 0.5189], ["N", 0.3333, 0.1667, 0.5189], ["N", 0.5, 0.5, 0.5189], ["N", 0.6667, 0.8333, 0.5189], ["N", 0.5, 0.0, 0.5189], ["N", 0.6667, 0.3333, 0.5189], ["N", 0.8333, 0.6667, 0.5189], ["N", 0.8333, 0.1667, 0.5189], ["Ga", 0.0, 0.5, 0.478], ["Ga", 0.1667, 0.8333, 0.478], ["Ga", 0.0, 0.0, 0.478], ["Ga", 0.1667, 0.3333, 0.478], ["Ga", 0.3333, 0.6667, 0.478], ["Ga", 0.3333, 0.1667, 0.478], ["Ga", 0.5, 0.5, 0.478], ["Ga", 0.6667, 0.8333, 0.478], ["Ga", 0.5, 0.0, 0.478], ["Ga", 0.6667, 0.3333, 0.478], ["Ga", 0.8333, 0.6667, 0.478], ["Ga", 0.8333, 0.1667, 0.478], ["N", 0.1667, 0.6667, 0.4646], ["N", 0.3333, 1.0, 0.4646], ["N", 0.1667, 0.1667, 0.4646], ["N", 0.3333, 0.5, 0.4646], ["N", 0.5, 0.8333, 0.4646], ["N", 0.5, 0.3333, 0.4646], ["N", 0.6667, 0.6667, 0.4646], ["N", 0.8333, 1.0, 0.4646], ["N", 0.6667, 0.1667, 0.4646], ["N", 0.8333, 0.5, 0.4646], ["N", 0.0, 0.8333, 0.4646], ["N", 1.0, 0.3333, 0.4646], ["Ga", 0.1667, 0.6667, 0.4237], ["Ga", 0.3333, 1.0, 0.4237], ["Ga", 0.1667, 0.1667, 0.4237], ["Ga", 0.3333, 0.5, 0.4237], ["Ga", 0.5, 0.8333, 0.4237], ["Ga", 0.5, 0.3333, 0.4237], ["Ga", 0.6667, 0.6667, 0.4237], ["Ga", 0.8333, 1.0, 0.4237], ["Ga", 0.6667, 0.1667, 0.4237], ["Ga", 0.8333, 0.5, 0.4237], ["Ga", 0.0, 0.8333, 0.4237], ["Ga", 1.0, 0.3333, 0.4237], ["N", 0.0, 0.5, 0.4103], ["N", 0.1667, 0.8333, 0.4103], ["N", 0.0, 0.0, 0.4103], ["N", 0.1667, 0.3333, 0.4103], ["N", 0.3333, 0.6667, 0.4103], ["N", 0.3333, 0.1667, 0.4103], ["N", 0.5, 0.5, 0.4103], ["N", 0.6667, 0.8333, 0.4103], ["N", 0.5, 0.0, 0.4103], ["N", 0.6667, 0.3333, 0.4103], ["N", 0.8333, 0.6667, 0.4103], ["N", 0.8333, 0.1667, 0.4103], ["Ga", 0.0, 0.5, 0.3694], ["Ga", 0.1667, 0.8333, 0.3694], ["Ga", 0.0, 0.0, 0.3694], ["Ga", 0.1667, 0.3333, 0.3694], ["Ga", 0.3333, 0.6667, 0.3694], ["Ga", 0.3333, 0.1667, 0.3694], ["Ga", 0.5, 0.5, 0.3694], ["Ga", 0.6667, 0.8333, 0.3694], ["Ga", 0.5, 0.0, 0.3694], ["Ga", 0.6667, 0.3333, 0.3694], ["Ga", 0.8333, 0.6667, 0.3694], ["Ga", 0.8333, 0.1667, 0.3694], ["N", 0.1667, 0.6667, 0.356], ["N", 0.3333, 1.0, 0.356], ["N", 0.1667, 0.1667, 0.356], ["N", 0.3333, 0.5, 0.356], ["N", 0.5, 0.8333, 0.356], ["N", 0.5, 0.3333, 0.356], ["N", 0.6667, 0.6667, 0.356], ["N", 0.8333, 1.0, 0.356], ["N", 0.6667, 0.1667, 0.356], ["N", 0.8333, 0.5, 0.356], ["N", 0.0, 0.8333, 0.356], ["N", 1.0, 0.3333, 0.356], ["H", 0.3333, 1.0, 0.3347], ["H", 0.1667, 0.1667, 0.3347], ["H", 0.3333, 0.5, 0.3347], ["H", 0.5, 0.8333, 0.3347], ["H", 0.6667, 0.6667, 0.3347], ["H", 0.6667, 0.1667, 0.3347], ["H", 0.8333, 0.5, 0.3347], ["H", 0.0, 0.8333, 0.3347], ["H", 1.0, 0.3333, 0.3347], ["Ga", 0.9989, 0.5012, 0.9973], ["Ga", 0.1628, 0.835, 0.9969], ["Ga", 0.0028, 0.005, 1.0], ["Ga", 0.1666, 0.3343, 0.003], ["Ga", 0.3397, 0.6655, 0.0006], ["Ga", 0.3386, 0.163, 0.0016], ["Ga", 0.4956, 0.4905, 0.9996], ["Ga", 0.6681, 0.8264, 0.9997], ["Ga", 0.5057, 0.9988, 0.9995], ["Ga", 0.6698, 0.3348, 0.0019], ["Ga", 0.828, 0.6626, 0.9997], ["Ga", 0.8372, 0.1687, 0.0012], ["N", 0.1698, 0.6687, 0.0108], ["N", 0.3343, 0.9941, 0.0131], ["N", 0.1713, 0.1662, 0.0135], ["N", 0.3344, 0.4965, 0.0143], ["N", 0.5059, 0.8327, 0.0136], ["N", 0.5017, 0.33, 0.0151], ["N", 0.6605, 0.6594, 0.0133], ["N", 0.8337, 0.9986, 0.0129], ["N", 0.6708, 0.1676, 0.0133], ["N", 0.8349, 0.5023, 0.0136], ["N", 0.9958, 0.8335, 0.0119], ["N", 0.9992, 0.3364, 0.0142], ["Ga", 0.1668, 0.667, 0.0529], ["Ga", 0.3333, 0.9983, 0.0539], ["Ga", 0.1676, 0.1664, 0.0546], ["Ga", 0.3342, 0.4999, 0.0548], ["Ga", 0.5011, 0.8336, 0.0542], ["Ga", 0.5003, 0.3333, 0.0551], ["Ga", 0.6655, 0.6655, 0.0541], ["Ga", 0.8331, 0.9995, 0.0542], ["Ga", 0.6669, 0.1666, 0.0543], ["Ga", 0.8341, 0.5007, 0.0542], ["Ga", 0.9997, 0.8332, 0.0536], ["Ga", 0.9993, 0.3346, 0.0546], ["N", 0.0, 0.5, 0.0677], ["N", 0.1667, 0.8333, 0.0677], ["N", 0.0, 0.0, 0.0677], ["N", 0.1667, 0.3333, 0.0677], ["N", 0.3333, 0.6667, 0.0677], ["N", 0.3333, 0.1667, 0.0677], ["N", 0.5, 0.5, 0.0677], ["N", 0.6667, 0.8333, 0.0677], ["N", 0.5, 0.0, 0.0677], ["N", 0.6667, 0.3333, 0.0677], ["N", 0.8333, 0.6667, 0.0677], ["N", 0.8333, 0.1667, 0.0677], ["Ga", 0.0, 0.5, 0.1086], ["Ga", 0.1667, 0.8333, 0.1086], ["Ga", 0.0, 0.0, 0.1086], ["Ga", 0.1667, 0.3333, 0.1086], ["Ga", 0.3333, 0.6667, 0.1086], ["Ga", 0.3333, 0.1667, 0.1086], ["Ga", 0.5, 0.5, 0.1086], ["Ga", 0.6667, 0.8333, 0.1086], ["Ga", 0.5, 0.0, 0.1086], ["Ga", 0.6667, 0.3333, 0.1086], ["Ga", 0.8333, 0.6667, 0.1086], ["Ga", 0.8333, 0.1667, 0.1086], ["N", 0.1667, 0.6667, 0.122], ["N", 0.3333, 1.0, 0.122], ["N", 0.1667, 0.1667, 0.122], ["N", 0.3333, 0.5, 0.122], ["N", 0.5, 0.8333, 0.122], ["N", 0.5, 0.3333, 0.122], ["N", 0.6667, 0.6667, 0.122], ["N", 0.8333, 1.0, 0.122], ["N", 0.6667, 0.1667, 0.122], ["N", 0.8333, 0.5, 0.122], ["N", 0.0, 0.8333, 0.122], ["N", 1.0, 0.3333, 0.122], ["Ga", 0.1667, 0.6667, 0.1629], ["Ga", 0.3333, 1.0, 0.1629], ["Ga", 0.1667, 0.1667, 0.1629], ["Ga", 0.3333, 0.5, 0.1629], ["Ga", 0.5, 0.8333, 0.1629], ["Ga", 0.5, 0.3333, 0.1629], ["Ga", 0.6667, 0.6667, 0.1629], ["Ga", 0.8333, 1.0, 0.1629], ["Ga", 0.6667, 0.1667, 0.1629], ["Ga", 0.8333, 0.5, 0.1629], ["Ga", 0.0, 0.8333, 0.1629], ["Ga", 1.0, 0.3333, 0.1629], ["N", 0.0, 0.5, 0.1763], ["N", 0.1667, 0.8333, 0.1763], ["N", 0.0, 0.0, 0.1763], ["N", 0.1667, 0.3333, 0.1763], ["N", 0.3333, 0.6667, 0.1763], ["N", 0.3333, 0.1667, 0.1763], ["N", 0.5, 0.5, 0.1763], ["N", 0.6667, 0.8333, 0.1763], ["N", 0.5, 0.0, 0.1763], ["N", 0.6667, 0.3333, 0.1763], ["N", 0.8333, 0.6667, 0.1763], ["N", 0.8333, 0.1667, 0.1763], ["Ga", 0.0, 0.5, 0.2172], ["Ga", 0.1667, 0.8333, 0.2172], ["Ga", 0.0, 0.0, 0.2172], ["Ga", 0.1667, 0.3333, 0.2172], ["Ga", 0.3333, 0.6667, 0.2172], ["Ga", 0.3333, 0.1667, 0.2172], ["Ga", 0.5, 0.5, 0.2172], ["Ga", 0.6667, 0.8333, 0.2172], ["Ga", 0.5, 0.0, 0.2172], ["Ga", 0.6667, 0.3333, 0.2172], ["Ga", 0.8333, 0.6667, 0.2172], ["Ga", 0.8333, 0.1667, 0.2172], ["N", 0.1667, 0.6667, 0.2306], ["N", 0.3333, 1.0, 0.2306], ["N", 0.1667, 0.1667, 0.2306], ["N", 0.3333, 0.5, 0.2306], ["N", 0.5, 0.8333, 0.2306], ["N", 0.5, 0.3333, 0.2306], ["N", 0.6667, 0.6667, 0.2306], ["N", 0.8333, 1.0, 0.2306], ["N", 0.6667, 0.1667, 0.2306], ["N", 0.8333, 0.5, 0.2306], ["N", 0.0, 0.8333, 0.2306], ["N", 1.0, 0.3333, 0.2306], ["H", 0.3333, 1.0, 0.2519], ["H", 0.1667, 0.1667, 0.2519], ["H", 0.3333, 0.5, 0.2519], ["H", 0.5, 0.8333, 0.2519], ["H", 0.6667, 0.6667, 0.2519], ["H", 0.6667, 0.1667, 0.2519], ["H", 0.8333, 0.5, 0.2519], ["H", 0.0, 0.8333, 0.2519], ["H", 1.0, 0.3333, 0.2519], ["Mg", 0.4661, 0.558, 0.8979], ["O", 0.4364, 0.6877, 0.8671], ["O", 0.0257, 0.0671, 0.9605], ["O", 0.4392, 0.0207, 0.7181], ["P", 0.1426, 0.3752, 0.76], ["Mg", 0.9737, 0.8364, 0.6419], ["O", 0.2624, 0.7244, 0.9433], ["O", 0.7798, 0.6422, 0.8098], ["Mg", 0.1961, 0.9122, 0.8175], ["O", 0.8659, 0.1673, 0.9611], ["Mg", 0.0717, 0.6395, 0.9298], ["O", 0.5084, 0.2983, 0.9203], ["Mg", 0.5114, 0.8775, 0.8842], ["O", 0.2646, 0.9376, 0.8562], ["O", 0.6657, 0.5371, 0.6767], ["O", 0.0289, 0.2198, 0.9197], ["O", 0.522, 0.7149, 0.7916], ["O", 0.9684, 0.5029, 0.9604], ["O", 0.9369, 0.0514, 0.7156], ["O", 0.3822, 0.3896, 0.877], ["Mg", 0.8325, 0.4989, 0.6401], ["P", 0.4154, 0.3208, 0.8529], ["Mg", 0.317, 0.9425, 0.7497], ["Mg", 0.3443, 0.9379, 0.9443], ["O", 0.5558, 0.7355, 0.6714], ["O", 0.3411, 0.3468, 0.6679], ["O", 0.1975, 0.5803, 0.6861], ["O", 0.1288, 0.7614, 0.8939], ["O", 0.8334, 0.1655, 0.6257], ["O", 0.4277, 0.2968, 0.7805], ["O", 0.154, 0.8741, 0.9597], ["O", 0.523, 0.99, 0.962], ["O", 0.1029, 0.2554, 0.7795], ["O", 0.7251, 0.9941, 0.9018], ["O", 0.6767, 0.3289, 0.6261], ["P", 0.8155, 0.6316, 0.6895], ["O", 0.3007, 0.5406, 0.9189], ["O", 0.3314, 0.722, 0.8232], ["Mg", 0.6536, 0.3344, 0.8369], ["O", 0.4089, 0.646, 0.9662], ["P", 0.5378, 0.0745, 0.7935], ["O", 0.811, 0.6368, 0.7214], ["O", 0.336, 0.2039, 0.6251], ["O", 0.7122, 0.831, 0.9602], ["O", 0.0017, 0.0109, 0.6266], ["O", 0.4182, 0.7791, 0.7076], ["Mg", 0.8457, 0.8534, 0.7214], ["O", 0.3456, 0.7699, 0.7719], ["O", 0.3852, 0.1649, 0.9632], ["O", 0.3796, 0.9553, 0.9023], ["O", 0.2895, 0.2256, 0.8355], ["P", 0.3353, 0.3357, 0.6361], ["O", 0.3801, 0.0216, 0.7929], ["O", 0.4662, 0.354, 0.7291], ["O", 0.6719, 0.3836, 0.7586], ["O", 0.121, 0.3089, 0.7275], ["O", 0.5905, 0.0429, 0.6756], ["P", 0.7504, 0.7327, 0.9409], ["O", 0.1962, 0.3274, 0.6259], ["O", 0.9231, 0.8355, 0.7592], ["O", 0.6481, 0.8093, 0.623], ["O", 0.8841, 0.2224, 0.8737], ["Mg", 0.5097, 0.345, 0.6904], ["O", 0.1332, 0.3265, 0.9652], ["O", 0.0292, 0.7247, 0.8316], ["O", 0.0034, 0.5204, 0.625], ["P", 0.5118, 0.7103, 0.7015], ["O", 0.6508, 0.3317, 0.9625], ["P", 0.3214, 0.6014, 0.8449], ["Mg", 0.0602, 0.3719, 0.8911], ["Mg", 0.0701, 0.9545, 0.9337], ["O", 0.1911, 0.7377, 0.7255], ["Mg", 0.7994, 0.6102, 0.7639], ["O", 0.0545, 0.4442, 0.7607], ["O", 0.8477, 0.4896, 0.8389], ["O", 0.3555, 0.512, 0.8273], ["Mg", 0.6582, 0.9611, 0.9405], ["P", 0.2339, 0.9166, 0.8869], ["O", 0.4656, 0.4708, 0.6245], ["P", 0.9733, 0.2, 0.7114], ["P", 0.4348, 0.7834, 0.7968], ["O", 0.6307, 0.639, 0.9222], ["O", 0.9734, 0.4848, 0.903], ["O", 0.8643, 0.7859, 0.68], ["O", 0.9124, 0.586, 0.677], ["P", 0.0786, 0.9221, 0.7678], ["O", 0.7121, 0.2084, 0.9115], ["O", 0.1522, 0.8436, 0.6273], ["P", 0.5209, 0.1071, 0.6935], ["Mg", 0.5601, 0.5687, 0.8087], ["Mg", 0.5092, 0.8397, 0.6415], ["O", 0.2647, 0.8207, 0.6747], ["O", 0.5429, 0.4328, 0.8354], ["P", 0.0157, 0.199, 0.9504], ["Mg", 0.3281, 0.9904, 0.6458], ["Mg", 0.1635, 0.6656, 0.644], ["O", 0.4904, 0.9995, 0.6245], ["O", 0.8652, 0.234, 0.721], ["Mg", 0.7164, 0.2492, 0.7397], ["O", 0.0328, 0.2504, 0.6814], ["Mg", 0.2365, 0.2099, 0.7963], ["Mg", 0.0225, 0.5969, 0.8664], ["O", 0.1028, 0.0027, 0.7958], ["O", 0.6324, 0.2567, 0.7029], ["P", 0.2582, 0.7268, 0.6988], ["O", 0.7853, 0.6468, 0.9619], ["O", 0.5876, 0.5423, 0.7667], ["O", 0.4192, 0.5573, 0.7093], ["O", 0.4796, 0.4239, 0.9626], ["Mg", 0.4784, 0.6208, 0.7518], ["O", 0.4265, 0.1395, 0.674], ["O", 0.9328, 0.5721, 0.7879], ["O", 0.6158, 0.0756, 0.8689], ["O", 0.4917, 0.7886, 0.9219], ["O", 0.4901, 0.2407, 0.8633], ["Mg", 0.1173, 0.6405, 0.7646], ["Mg", 0.9899, 0.1662, 0.6433], ["O", 0.5973, 0.0918, 0.7646], ["P", 0.8968, 0.6098, 0.8167], ["O", 0.5394, 0.9359, 0.8063], ["Mg", 0.6469, 0.6586, 0.6443], ["Mg", 0.2327, 0.4194, 0.6922], ["O", 0.6282, 0.773, 0.7235], ["Mg", 0.8308, 0.3765, 0.9332], ["O", 0.2958, 0.4814, 0.761], ["O", 0.6253, 0.1895, 0.8131], ["O", 0.1907, 0.0106, 0.9017], ["P", 0.5304, 0.3815, 0.7578], ["P", 0.7473, 0.1302, 0.8877], ["P", 0.5053, 0.3082, 0.9512], ["Mg", 0.5215, 0.1633, 0.8951], ["O", 0.8806, 0.8275, 0.9247], ["O", 0.3317, 0.691, 0.6258], ["O", 0.1755, 0.0125, 0.7448], ["O", 0.1756, 0.5366, 0.8583], ["O", 0.1345, 0.8204, 0.7758], ["Mg", 0.6664, 0.1587, 0.6404], ["O", 0.8158, 0.6621, 0.6252], ["P", 0.3636, 0.6707, 0.9371]]}, "definitions": "The barrier for holes is the channel's valence edge less the insulator's, and that for electrons is the insulator's conduction edge less the channel's. By our own rule, the glass's valence edge passes over one filled level for every 20 anions, which in oxides usually puts it 0.2 to 0.7 eV under the highest, and with nitrogen can put it further. Its conduction edge passes over up to as many empty levels that are spread over fewer than ten atoms.", "run_times": ["r²SCAN and HSE06 on the channel's crystal (4 atoms): 11 s on 16 vCPUs (Intel Xeon).", "melt, quench and vibrations of the glass with PET-MAD, 6 runs (117 atoms): 2,552 to 2,746 s each on 4 vCPUs (AMD EPYC).", "r²SCAN relaxation of the glass in the DFT code, 6 runs (117 atoms): 123 to 1,277 s each on 16 vCPUs (AMD EPYC, Intel Xeon).", "levels of the glass in the DFT code, once with HSE06 and twice with dielectric-dependent PBE0, 6 runs (117 atoms): 252 to 378 s each on 16 vCPUs (AMD EPYC, Intel Xeon).", "melt and quench of the insulator on the channel with PET-MAD, 10 runs (307 atoms): 865 to 2,162 s each on 16 vCPUs (AMD EPYC, Intel Xeon).", "r²SCAN relaxation of the stack in the DFT code, 10 runs (397 atoms): 474 to 1,137 s each on 16 vCPUs (Intel Xeon)."]}